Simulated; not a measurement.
{"formula": "BaY2Si2O7F2", "space_group": "P-1", "property": "band gap under pressure", "method": {"name": "r²SCAN, from cells of slightly less and more volume with the shape and atoms relaxed, at 0 K", "program": "dft", "known_error": "In our tests of r²SCAN on nine mostly stiff crystals without moments, the gap's dE/d ln V was on average 1.0 eV from the measured one and its dE/dP 7 meV per GPa, though a soft crystal's error per GPa can be many times that."}, "notes": ["The remaining notes are on the crystal's structure and ground state.", "The gap in r²SCAN is typically 20 to 30% too narrow, by our tests."], "structure": {"cell": {"a": 5.168, "b": 6.842, "c": 11.744, "alpha": 92.96, "beta": 102.14, "gamma": 111.48}, "sites": [["Ba", "2i", 0.094, 0.3803, 0.2497], ["Y", "2i", 0.1729, 0.2017, 0.624], ["Y", "2i", 0.3166, 0.1948, 0.9559], ["Si", "2i", 0.2722, 0.9321, 0.218], ["Si", "2i", 0.372, 0.7516, 0.5656], ["O", "2i", 0.0215, 0.2737, 0.7909], ["O", "2i", 0.1272, 0.8534, 0.5558], ["O", "2i", 0.1722, 0.0587, 0.1168], ["O", "2i", 0.2942, 0.554, 0.6399], ["O", "2i", 0.3171, 0.0689, 0.3476], ["O", "2i", 0.4253, 0.7027, 0.4395], ["O", "2i", 0.448, 0.1183, 0.7846], ["F", "2i", 0.2862, 0.8261, 0.9457], ["F", "2i", 0.346, 0.4817, 0.0705]], "relaxed_in": "r²SCAN", "starting_structure": "a measured one from the Crystallography Open Database"}, "values": {"gap_slope_with_pressure_meV_per_GPa": 48.9, "gap_slope_with_log_volume_eV": -4.26, "least_direct_gap_slope_with_log_volume_eV": -4.28, "hydrostatic_bulk_modulus_GPa": 87.2}, "ground_state": {"method": "r²SCAN", "program": "dft", "energy_above_hull_meV_per_atom": 0, "band_gap_eV": 5.86, "magnetic_order": "none"}, "notes_on_the_results": {"notes": ["With 2% less and more volume (steps of 0.02 in ln V), and the shape and atoms relaxed, the pressure changes by +1.90 and −1.59 GPa, which is a bulk modulus of 87.2 GPa. Each 1% of volume changes a by 0.51%, b by 0.22% and c by 0.12%, and the angles too.", "The r²SCAN gap changes by +81 meV when squeezed and by −89 meV when stretched, so dE/d ln V is −4.26 eV and dE/dP is 48.9 meV per GPa.", "The least direct gap changes by +82 meV when squeezed and by −90 meV when stretched, so its dE/d ln V is −4.28 eV and its dE/dP is 49.1 meV per GPa."]}, "run_times": {"this_property": ["r²SCAN relaxation in a fixed cell, 9 runs (28 atoms, 126 k-points): from 35 s (2 steps) to 63 s (6 steps) on 16 vCPUs (AMD EPYC), summing to 7.5 min.", "r²SCAN single point with band energies, 3 runs (28 atoms, 30 k-points, bands at 56 k-points): 10 to 15 s each on 16 vCPUs (AMD EPYC), summing to 38 s.", "Together these used 2.2 vCPU-hours."]}}